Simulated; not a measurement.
{"formula": "TlSbP2S6", "space_group": "P2_1", "property": "lattice thermal conductivity", "of": {"temperature_K": 300}, "method": {"name": "the phonons' Boltzmann equation with three-phonon, four-phonon and isotope scattering, and wave-like tunnelling between branches, on forces from r²SCAN+rVV10", "program": "The DFT code, phono3py 4.13 and FourPhonon 1.3, with our own scripts for the force constants", "known_error": "In our test of r²SCAN near 300 K on 44 crystals that are bonded in three dimensions, it lay typically 13% above single crystals' measured values and 50% above polycrystals', and one in ten was off by a factor of 2."}, "notes": ["The crystal is taken as perfectly ordered, and any mixing of its elements on one kind of site, as in a solid solution, would usually lower the conductivity, and greatly if their masses differ widely.", "The conductivity is a mean over directions, for the perfect lattice as it is at 0 K, whether or not that survives to this temperature.", "The force constants were fitted to the forces in 142 randomly displaced supercells, with Born charges found by perturbation theory with r²SCAN.", "The strongest bonds set the cubic forces' share, which says little of a loosely held atom.", "The carriers' medians are weighted by the heat that each mode carries, and that of the free path needn't be the product of the other two. These medians follow whichever modes still carry the heat, so more scattering can raise them.", "Branches are counted from the lowest at each wavevector.", "The phonons' mesh has 315 wavevectors, and a listed mode's share of the heat is that of all its equivalent wavevectors together. The modes nearest Γ also stand for the longer waves that the mesh misses, so their shares, and those of the lowest frequencies, depend on the mesh.", "Tunnelling between branches is in the conductivity, and is left out of the shares of the heat and of the medians.", "Wavevectors q are in the reciprocal axes of the conventional cell.", "The vibrations are calculated without spin–orbit coupling, which can shift them with such heavy atoms.", "The remaining notes are on the crystal's structure and ground state.", "The gap in r²SCAN+rVV10 is typically 20 to 30% too narrow, by our tests."], "structure": {"cell": {"a": 6.592, "b": 7.667, "c": 9.597, "beta": 91.13}, "sites": [["Tl", "2a", 0.1898, 0, 0.006], ["Sb", "2a", 0.3159, 0.7119, 0.4834], ["P", "2a", 0.1939, 0.2917, 0.3259], ["P", "2a", 0.3002, 0.5106, 0.1916], ["S", "2a", 0.0707, 0.7062, 0.7529], ["S", "2a", 0.0897, 0.6964, 0.2291], ["S", "2a", 0.1683, 0.4069, 0.5206], ["S", "2a", 0.3309, 0.4247, 0.0003], ["S", "2a", 0.4123, 0.1014, 0.3245], ["S", "2a", 0.441, 0.0863, 0.6991]], "relaxed_in": "r²SCAN+rVV10", "starting_structure": "a calculated one from the Materials Project"}, "values": {"conductivity_W_per_m_K": 0.56, "conductivity_by_axis_W_per_m_K": {"a": 0.58, "b": 0.52, "c": 0.58}, "principal_conductivities_W_per_m_K": [0.47, 0.52, 0.69], "isotopically_pure_conductivity_W_per_m_K": 0.56, "conductivity_in_100_nm_grains_W_per_m_K": 0.44, "conductivity_by_axis_within_one_100_nm_grain_W_per_m_K": {"a": 0.45, "b": 0.41, "c": 0.45}, "frequency_below_which_heat_is_carried_in_100_nm_grains_cm-1": {"50%": 23, "90%": 68}, "percent_of_heat_by_the_lowest_three_branches_in_100_nm_grains": 79, "lattice_thermal_diffusivity_mm2_per_s": 0.38, "isochoric_heat_capacity_MJ_per_m3_K": 1.49, "heat_carriers": {"median_free_path_nm": 30, "median_speed_km_per_s": 1.6, "median_lifetime_ps": 18, "percent_of_heat_capacity_that_carries_half_the_heat": 0.3}, "frequency_below_which_heat_is_carried_cm-1": {"50%": 20, "90%": 54}, "percent_of_heat_by_frequency_cm-1": {"0 to 20": 50, "20 to 40": 36, "40 to 60": 6, "60 to 80": 2, "80 to 100": 1, "100 to 120": 1, "over 120": 4}, "percent_of_heat_by_branch": {"1": 29, "2": 28, "3": 27, "4": 1, "5": 0, "6": 0, "7 to 60": 14}, "modes_that_carry_the_most_heat": [{"branch": 3, "at": "q = (1/9, 0, 0)", "equivalent_wavevectors": 2, "frequency_cm-1": 17, "speed_km_per_s": 3.0, "lifetime_ps": 33, "percent_of_heat": 5.7}, {"branch": 3, "at": "q = (1/9, 1/7, 0)", "equivalent_wavevectors": 4, "frequency_cm-1": 24, "speed_km_per_s": 2.5, "lifetime_ps": 20, "percent_of_heat": 4.5}, {"branch": 3, "at": "q = (0, 1/7, 0)", "equivalent_wavevectors": 2, "frequency_cm-1": 15, "speed_km_per_s": 2.2, "lifetime_ps": 37, "percent_of_heat": 4.2}, {"branch": 3, "at": "q = (0, 0, 1/5)", "equivalent_wavevectors": 2, "frequency_cm-1": 20, "speed_km_per_s": 2.7, "lifetime_ps": 19, "percent_of_heat": 3.6}, {"branch": 2, "at": "q = (1/9, 1/7, 0)", "equivalent_wavevectors": 4, "frequency_cm-1": 17, "speed_km_per_s": 1.9, "lifetime_ps": 23, "percent_of_heat": 3.1}, {"branch": 1, "at": "q = (1/9, 0, 0)", "equivalent_wavevectors": 2, "frequency_cm-1": 9, "speed_km_per_s": 1.6, "lifetime_ps": 60, "percent_of_heat": 3.0}, {"branch": 2, "at": "q = (0, 0, 1/5)", "equivalent_wavevectors": 2, "frequency_cm-1": 15, "speed_km_per_s": 2.0, "lifetime_ps": 27, "percent_of_heat": 2.7}, {"branch": 1, "at": "q = (0, 1/7, 0)", "equivalent_wavevectors": 2, "frequency_cm-1": 9, "speed_km_per_s": 1.5, "lifetime_ps": 57, "percent_of_heat": 2.7}], "heat_capacity_weighted_anharmonic_linewidth_percent_of_frequency": 3.9, "cubic_forces_at_classical_thermal_displacements_percent_of_harmonic": 16, "four_phonon_percent_of_heat_carrying_phonons_scattering": 14, "tunnelling_percent_of_conductivity": 21}, "ground_state": {"method": "r²SCAN+rVV10", "program": "dft", "energy_above_hull_meV_per_atom": 0, "magnetic_order": "none"}, "notes_on_the_results": {"notes": ["The direction of the lowest principal value lies 44° from c.", "The conductivity would be 14% higher without four-phonon scattering, and unchanged in the relaxation-time approximation.", "Our own correction for the longest sound waves, which phono3py's mesh samples poorly, gives 17% of the conductivity.", "The grains' walls are taken to scatter every phonon. The conductivity in grains includes 0.12 W/(m K) of tunnelling, which was calculated again with the walls' scattering added to the modes' widths. The values by axis within one grain include tunnelling.", "Tunnelling isn't calculated again for the mean values without four-phonon scattering and with one isotope of each element, but is held at 0.12 W/(m K).", "By the fitted force constants, the lowest optical mode at Γ is 36 cm⁻¹, with 71% of its kinetic energy on Tl, 14% on S and 12% on Sb; and the lowest mode of the waves that double the cell, at q = (0, 1/2, 1/2), is 25 cm⁻¹, with 65% of its kinetic energy on Tl, 19% on S and 10% on Sb. Under 40 cm⁻¹ the fit can be off by tens of cm⁻¹, and can hide a weak instability. A mode can be low because its atoms are heavy, so these shares needn't show which atom is held most loosely.", "A separate calculation of its harmonic spectrum, by frozen waves, found no imaginary mode at its own wavevectors."]}, "run_times": {"this_property": ["Drawing of randomly displaced supercells: 3 s on 4 vCPUs (AMD EPYC).", "r²SCAN+rVV10 single point, 146 runs: from 7 s (60 atoms, 2×2×2 k-mesh) to 56 s (100 atoms, 2×2×2 k-mesh) on 16 vCPUs, summing to 42 min.", "r²SCAN DFPT permittivity and Born charges with their ground state (20 atoms, 36 k-points, further k-points of its own for the field's response): 11 min on 4 vCPUs (AMD EPYC 7R43).", "phono3py and FourPhonon, phonon Boltzmann transport with three-phonon scattering and randomly sampled four-phonon processes, after a fit of force constants to given forces (20 atoms, 315 three-phonon q-points): 12 min on 16 vCPUs (Intel Xeon).", "Together these used 15 vCPU-hours."]}}